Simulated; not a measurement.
{"subject": "Segregation of Ru in place of Cu to the coincidence interface of Al-terminated θ-CuAl2(001) with Ta-terminated WC-type TaN(0001)", "series": ["Guests in place of Cu at the coincidence interface of Al-terminated θ-CuAl2(001) with Ta-terminated WC-type TaN(0001), in which the guest changes", "Ru in place of Cu at the interfaces of CuAl2 (θ phase), in which the other material or the faces that meet changes"], "method": "Plane-wave PAW r²SCAN, at a cutoff of 510 eV, with no spin–orbit coupling, zero-point energy or entropy. The periodic cell has 198 sites and one guest for every 1.08 nm² of the interface, 8.5 Å from its images. Its size is fixed, and its second interface, whose atoms are held, is 13.0 Å away across the CuAl2. The learned potential PET-MAD proposed forms at the interface from 41 starts. r²SCAN relaxed 6 of those forms, mostly the likeliest to be lowest. The perfect crystal, in a cell of 96 sites, was searched likewise. Throughout, the perfect crystal included, the guest replaces one Cu atom. It may prefer another sort of site, which isn't compared here. A guest beside a vacancy wasn't tried, and a large one may lie lower there. Nor was it tried on the sites of the TaN or inside that, where it may lie lower. Relaxations ran to 0.015 eV/Å, looser than the program's default, on 4 k-points with a Gaussian smearing of 0.25 eV. Each energy is a single point on 22 k-points, at a smearing of 0.15 eV, with a search for lower electronic states, extrapolated to no smearing. In those the program solves a few k-points and interpolates to the rest, which isn't its default, and the search's trials take a coarser mesh. The other cells' meshes are about as dense. The other methods are such single points on r²SCAN's lowest structures, scaled to their own volume of CuAl2: PBEsol (480 eV, lengths × 1.0011) and RPBE (480 eV, lengths × 1.0199). Neighbours are an element's atoms up to 1.25 times as far as its nearest. A Bader charge is left out where the program warned that the basins are ill-defined. A segregation energy is a form's energy less that of the guest's lowest form in the perfect crystal, so a negative one means that the interface binds it. Whether the guest would dissolve or precipitate isn't tested.", "known_errors": "In our tests on 6 cases at interfaces, twice the area moved the lowest segregation energy by 0.04 eV on average (8% of the mean size, and at most 0.11 eV), and the change in the work of separation by 0.07 eV on average (8% of the mean size, and at most 0.18 eV). Harder searches on other potentials found a form over 0.05 eV lower, in the bulk or at the interface, in none of 20 random cases, and on the faces in 4 of 20. None of those tests had a compound wire or SiO2. ", "lab_check": "Too few measurements could be compared to pass or fail our segregation energies at interfaces. Against the only one, a loosely measured enthalpy at Al's interface with Al₂O₃, r²SCAN bound the guest too weakly, by 57% of the measured size.", "clean_interface": {"method": "r²SCAN", "surface_cells_of_wire_and_partner": [3, 15], "angle_between_their_shortest_lattice_vectors_deg": 15.0, "wire_strain_percent": 0, "partner_principal_strains_percent": [0.1, -3.7], "wire_thickness_A": 13.0, "partner_thickness_A": 11.0, "wire_atoms_in_a_full_layer": 18, "wire_atoms_added_at_the_interface": 3, "wires_outer_layers": [{"atoms": 15, "spacing_from_the_partners_first_layer_A": 2.29}], "pairs_across_the_interface": {"Al-N": {"shortest_A": 3.65}, "Al-Ta": {"shortest_A": 2.73, "within_3.49_A": {"pairs_per_nm2": 41.7, "mean_A": 2.83}}, "Cu-Ta": {"shortest_A": 4.0}}, "work_of_separation_J_m2": 4.26, "parted_face": "The faces keep the interface's own arrangement or number of atoms, so they aren't both perfect.", "work_of_adhesion_against_a_perfect_face_J_m2": 3.75, "work_of_parting_one_layer_within_the_wire_J_m2": 2.36, "found_by": "learned potentials' searches over translations and the number of the wire's formula units, with the lowest forms relaxed in r²SCAN. The orientation and termination were chosen, and the interface was kept sharp.", "antisites": "Unlike atoms of the wire have changed places beside the clean interface, so some may lie on the other element's sites. Sites here are named by their atoms in the clean cell. So a guest or vacancy in such an atom's place is really on the other sublattice, and its binding includes that antisite's removal, while the other element in its place restores the crystal's order."}, "in_the_perfect_crystal": [{"form": "in place of Cu", "r²SCAN": {"site_without_the_guest": {"neighbours": "2 Cu at a mean 2.40 Å and 8 Al at a mean 2.56 Å", "Voronoi_volume_A3": 12.1}, "guest_to_neighbours_A": {"Cu": [2.49, 2.49], "Al": [2.53, 2.53, 2.54, 2.54, 2.54, 2.54, 2.54, 2.54]}, "guest_Voronoi_volume_A3": 12.1, "largest_move_of_the_host_A": 0.09, "guest_Bader_charge_e": -4.13}}], "at_the_interface": [{"form": "in place of Cu, 3.1 Å from the plane", "such_places_per_nm2": 0.93, "r²SCAN": {"site_without_the_guest": {"neighbours": "6 Al at a mean 2.58 Å and 3 Cu at a mean 2.49 Å", "Voronoi_volume_A3": 13.3}, "guest_off_that_site_A": 0.37, "guest_to_neighbours_A": {"Al": [2.46, 2.52, 2.53, 2.55, 2.59, 2.63, 2.78], "Cu": [2.65, 2.65, 2.8, 3.08]}, "guest_Voronoi_volume_A3": 13.4, "largest_move_of_the_host_A": 0.81, "guest_Bader_charge_e": -3.23, "segregation_energy_eV": -0.68}}, {"form": "in place of Cu, 2.9 Å from the plane", "such_places_per_nm2": 0.93, "r²SCAN": {"site_without_the_guest": {"neighbours": "1 Cu at a mean 2.37 Å and 8 Al at a mean 2.54 Å", "Voronoi_volume_A3": 12.7}, "guest_to_neighbours_A": {"Al": [2.41, 2.44, 2.52, 2.52, 2.53, 2.56, 2.56, 2.62], "Cu": [2.48]}, "guest_Voronoi_volume_A3": 12.7, "largest_move_of_the_host_A": 0.13, "guest_Bader_charge_e": -4.74, "segregation_energy_eV": -0.65}}, {"form": "in place of Cu, 3.4 Å from the plane (the roomiest site)", "such_places_per_nm2": 0.93, "r²SCAN": {"site_without_the_guest": {"neighbours": "7 Al at a mean 2.68 Å and 3 Cu at a mean 2.71 Å", "Voronoi_volume_A3": 14.5}, "guest_to_neighbours_A": {"Al": [2.45, 2.48, 2.51, 2.64, 2.66, 2.68, 2.82, 2.89], "Cu": [2.65, 2.68, 3.04]}, "guest_Voronoi_volume_A3": 14.0, "largest_move_of_the_host_A": 0.29, "guest_Bader_charge_e": -3.19, "segregation_energy_eV": -0.45}}, {"form": "in place of Cu, 2.9 Å from the plane", "such_places_per_nm2": 0.93, "r²SCAN": {"site_without_the_guest": {"neighbours": "7 Al at a mean 2.46 Å and 1 Cu at a mean 2.44 Å", "Voronoi_volume_A3": 12.9}, "guest_to_neighbours_A": {"Al": [2.4, 2.44, 2.46, 2.46, 2.5, 2.54, 2.58], "Cu": [2.54, 3.1]}, "guest_Voronoi_volume_A3": 13.0, "largest_move_of_the_host_A": 0.52, "guest_Bader_charge_e": -4.26, "segregation_energy_eV": -0.34}}, {"form": "off its site, 3.2 Å from the plane, with one Cu site (the tightest) left empty 1.9 Å away", "such_places_per_nm2": 0.93, "r²SCAN": {"site_without_the_guest": {"neighbours": "2 Cu at a mean 2.43 Å and 7 Al at a mean 2.50 Å", "Voronoi_volume_A3": 12.4}, "guest_off_that_site_A": 1.93, "guest_to_neighbours_A": {"Al": [2.44, 2.46, 2.53, 2.58, 2.6, 2.72, 2.92], "Cu": [2.71, 2.71, 2.94, 3.13]}, "guest_Voronoi_volume_A3": 14.3, "largest_move_of_the_host_A": 1.33, "guest_Bader_charge_e": -2.9, "segregation_energy_eV": 0.05}}, {"form": "off its site, 3.4 Å from the plane, with one Cu site left empty 2.6 Å away", "such_places_per_nm2": 0.93, "r²SCAN": {"site_without_the_guest": {"neighbours": "6 Al at a mean 2.54 Å and 3 Cu at a mean 2.46 Å", "Voronoi_volume_A3": 13.0}, "guest_off_that_site_A": 2.59, "guest_to_neighbours_A": {"Al": [2.43, 2.46, 2.47, 2.61, 2.63, 2.82, 2.89, 2.9], "Cu": [2.68, 2.87, 2.91]}, "guest_Voronoi_volume_A3": 14.2, "largest_move_of_the_host_A": 1.14, "guest_Bader_charge_e": -3.16, "segregation_energy_eV": 0.35}}], "lowest_form": {"segregation_energy_eV": {"r²SCAN": -0.68, "PBEsol": -0.53, "RPBE": -0.56}, "agreement": "The methods agree on the sign. In r²SCAN, PBEsol and RPBE the interface binds the guest. They span 0.15 eV, or 22% of the largest."}, "cohesion": {"method": "The cell is parted between its two materials by 13 Å of vacuum, with a dipole correction, and relaxed. The change in the work of separation is the guest's energy on the faces less that in its lowest form at the interface (Rice and Wang's measure), so a positive one strengthens it and a negative one embrittles it. This is ideal brittle parting, with no plasticity, and it matters only as far as the guest gathers there. r²SCAN relaxed 5 of the potential's forms on the faces. The two materials stay joined at the cell's second interface.", "lab_check": "This sort missed its lab check, of the sign of a guest's effect on adhesion. With the guest in the lowest form that counted on either face, r²SCAN (in some cases r²SCAN+rVV10) had the right sign in 12 of 13 cases where it lowers a measured adhesion, and in 6 of 11 where it raises one (3 of 11 before we found values on oxides' faces unsound, and stopped counting them). With the guest kept on the wire's face those were 9 of 13 and 9 of 11. Most of the measurements are loose, and a bare face can be far more reactive than a real one.", "doubts": ["Some of these results are doubtful; see the notes after them."], "with_the_guest_on_the_face_of_the_wire": {"form": "in place of Cu, 2.3 Å beneath the outermost plane of the face of CuAl2", "r²SCAN": {"site_without_the_guest": {"neighbours": "9 Al at a mean 2.61 Å and 1 Cu at a mean 2.65 Å", "Voronoi_volume_A3": 14.4}, "guest_to_neighbours_A": {"Al": [2.41, 2.54, 2.55, 2.56, 2.57, 2.64, 2.66, 2.67, 2.75], "Cu": [2.73]}, "guest_Voronoi_volume_A3": 14.4, "largest_move_of_the_host_A": 0.16, "change_in_work_function_eV": -0.01, "segregation_energy_eV": -0.86}, "change_in_work_of_separation_eV_per_guest": {"r²SCAN": -0.17, "PBEsol": -0.19, "RPBE": -0.09}, "at_this_coverage": {"r²SCAN": {"J_m2": -0.03, "percent_of_the_clean_work": -0.6}}, "agreement": "The methods agree on the sign. In r²SCAN, PBEsol and RPBE it lowers the work of this parting, which may not be the easiest. They span 0.10 eV, or 53% of the largest."}, "with_the_guest_on_the_face_of_the_other_material": "No form there counted, so there's no value, though that parting may be the easier one.", "notes_on_the_results": {"doubts": ["In r²SCAN, on the faces, the cell without the guest is magnetic, which may be an artefact.", "The clean CuAl2 parts more easily within itself, so this isn't where the joint would break, and its own atoms may also gain by staying on the other face.", "So its faces are metastable, and the value of a guest that disturbs them is unsure by up to about 1.5 eV."]}}, "structure": {"about": "The lowest form at the interface, relaxed in r²SCAN, in Å, from the guest outwards. The interface is normal to z.", "cell": [[6.001, 6.001, 0.0], [-12.001, 6.001, 0.0], [-0.927, -0.064, 23.993]], "atoms": "Ru 0.00 0.00 0.00; Al 2.36 0.33 -0.62; Al -0.47 -2.46 -0.35; Al 0.13 2.44 -0.66; Al 0.23 1.51 2.04; Al 1.11 -1.26 1.97; Al -1.62 -0.55 2.00; Cu -2.24 -0.85 -1.13; Cu -2.37 1.12 0.36; Al 0.21 0.32 -2.75; Cu 1.40 -1.71 -1.73; Cu -1.84 1.49 -1.96; Al 3.02 0.73 2.12; Al -0.89 -3.27 2.18; Al -0.85 -2.45 -3.17; Al -2.52 2.53 2.18; Al 2.90 2.98 -0.56; Ta -0.08 -0.08 4.39; Al 3.11 -3.09 -0.37; Al 2.10 2.23 -3.20; Al -2.79 -0.51 -3.44; Al -4.28 0.70 -1.10; Al -2.91 3.45 -0.58; Al 3.28 -0.58 -3.18; Cu 1.25 -1.58 -4.21; Cu 4.58 1.26 0.36; Al -0.77 3.46 -3.24; Al -0.46 4.36 2.04; Al 3.85 -2.08 2.08; Al -4.43 0.39 1.99; Al 1.95 -4.06 2.03; Al -3.67 -2.53 2.13; Cu -4.74 -1.40 0.30; Al 0.88 -4.82 -0.76; Cu 4.30 1.46 -1.99; Cu -1.69 1.52 -4.43; Al 4.90 -0.84 -0.95; Ta 1.91 1.92 4.34; Ta 2.70 -0.88 4.36; Ta -0.87 2.73 4.35; Ta -2.09 -2.07 4.34; Al 2.25 -3.65 -3.02; Ta -2.87 0.73 4.35; Ta 0.72 -2.87 4.35; Cu -4.65 -1.64 -2.11; Al -0.69 -0.55 -5.38; Al -3.77 2.47 -3.24; Al 2.09 0.58 -5.51; N 0.30 1.54 5.83; N 1.11 -1.28 5.83; N -1.70 -0.46 5.83; Al 5.87 -0.07 2.11; Cu 4.25 1.48 -4.36; Al -3.33 5.18 2.10; Ta 4.71 1.12 4.40; Al 5.21 -2.51 -3.14; Al -5.36 3.21 2.09; Al -2.65 -2.51 -5.49; Cu 3.12 -5.81 -0.15; Al -6.01 2.68 -0.52; Al 0.55 -3.74 -5.43; N 3.09 0.72 5.83; Al -5.72 0.39 -3.35; Cu 4.38 -4.61 -1.92; Ta -4.88 -1.27 4.38; Ta 3.51 -3.69 4.37; Al 0.15 2.58 -6.22; N -0.90 -3.27 5.83; Al 3.28 -2.50 -5.34; Ta -3.71 3.54 4.38; N -2.50 2.34 5.82; Al -3.89 0.64 -5.53; Al -2.64 5.41 -3.15; Cu -4.81 -1.67 -4.53; Al -6.76 -0.79 -0.93; Cu 1.20 -1.65 -6.64; Al 6.31 0.51 -3.26; Cu -1.91 1.13 -6.79; Cu 7.09 -1.20 0.26; Ta 5.49 -1.68 4.37; Al -2.74 3.43 -5.75; Ta -0.09 -0.08 7.26; N -0.49 4.34 5.82; Ta -5.68 1.53 4.33; N 3.89 -2.07 5.84; N -3.70 -2.47 5.82; N -4.50 0.34 5.82; N 1.90 -4.07 5.84; Al 5.25 -0.57 -5.43; Cu 4.22 -4.60 -4.37; Al -7.34 1.15 2.00; Cu 7.28 -1.46 -2.03; Ta 1.91 1.92 7.26; Ta -0.90 2.73 7.26; Ta 2.71 -0.88 7.28; Ta -2.09 -2.08 7.26; Ta -2.90 0.73 7.26; Ta 0.71 -2.88 7.27; Cu -4.37 -1.32 -6.83; Al -5.71 2.44 -5.39; Cu 4.51 1.57 -6.71; Al 3.60 -0.84 -7.41; N 5.90 -0.07 5.84; N -3.30 5.14 5.83; Al -0.64 -0.52 -8.43; N -5.31 3.13 5.83; Cu 7.33 -1.47 -4.42; Ta 7.51 0.34 4.36; Ta 4.70 1.12 7.27; Al 1.42 1.34 -8.53; Ta -7.68 -0.48 4.34; N 0.30 1.52 8.71; Ta -4.89 -1.27 7.26; Ta 3.51 -3.68 7.28; N 1.11 -1.28 8.72; Al -6.73 -0.54 -5.79; N -1.70 -0.48 8.71; Ta -3.70 3.53 7.28; Cu -1.05 1.97 -8.79; Cu 4.42 -4.22 -6.76; Cu 1.70 -1.15 -8.89; Al 0.00 -3.22 -8.54; Al -3.28 0.02 -8.57; Al -2.71 -2.60 -8.43; Ta 5.50 -1.68 7.28; N 3.10 0.72 8.72; N -0.90 -3.28 8.72; Ta -5.70 1.52 7.27; N -2.50 2.33 8.72; N -7.29 1.12 5.82; Al -3.69 2.56 -8.34; Al -1.53 4.29 -8.33; Al 2.83 -3.25 -8.52; Cu 0.81 3.82 -8.79; N -0.50 4.33 8.72; Cu 3.92 1.07 -8.89; N -3.70 -2.48 8.71; N 3.90 -2.08 8.74; N -4.50 0.33 8.72; N 1.90 -4.08 8.73; Cu 7.00 -1.73 -6.79; Ta -0.09 -0.09 10.16; Al -5.80 0.44 -8.33; Al 6.02 -0.06 -8.50; Ta 7.51 0.32 7.28; Ta 1.91 1.91 10.16; N 5.90 -0.08 8.73; Al 8.47 0.26 -6.27; Ta -0.90 2.72 10.16; Al 5.58 -2.82 -8.53; Ta 2.70 -0.89 10.20; Ta -2.10 -2.08 10.17; Ta -2.90 0.72 10.17; Ta 0.71 -2.88 10.17; Ta -7.70 -0.47 7.27; N -3.30 5.12 8.74; N -5.30 3.12 8.74; Cu 3.85 -5.39 -8.71; Ta 0.79 0.01 -10.96; Ta -1.19 -2.02 -10.88; Ta -1.97 0.75 -10.93; Ta 4.70 1.11 10.17; Ta 0.04 2.75 -10.98; Ta -4.90 -1.28 10.17; Ta 3.51 -3.68 10.19; Ta -3.70 3.52 10.20; Ta 1.60 -2.83 -10.94; N -7.30 1.12 8.74; Ta 3.63 -0.84 -10.82; Ta 2.79 2.00 -10.96; N 0.30 1.52 11.56; Ta -3.95 -1.24 -10.94; Ta 5.50 -1.69 10.19; N -1.70 -0.49 11.59; Ta -2.77 3.55 -10.86; N 1.11 -1.28 11.63; Ta -5.70 1.52 10.20; Ta -4.77 1.56 -10.81; Cu 8.16 -1.07 -8.71; N 3.09 0.71 11.63; N -0.91 -3.27 11.60; N -2.50 2.31 11.61; Ta 4.42 -3.65 -10.91; Ta 5.62 1.19 -10.94; N -0.49 4.32 11.61; N -3.69 -2.48 11.59; N 3.90 -2.09 11.64; N 1.90 -4.08 11.61; N -4.50 0.32 11.62; Ta 7.51 0.32 10.19; Ta 6.44 -1.63 -10.91; Ta -7.70 -0.48 10.20; Ta -6.76 -0.44 -10.86; N 5.90 -0.09 11.61; N -3.31 5.12 11.66; N -5.29 3.10 11.65; Ta 8.39 0.40 -10.90; N -7.29 1.11 11.65"}, "run_times": ["relaxations with the learned potential PET-MAD, which propose the guest's sites, 3 runs (96 to 198 atoms): 125 to 376 s each on 16 vCPUs (AMD EPYC, Intel Xeon).", "r²SCAN relaxation, 2 runs (96 atoms): 94 to 163 s each on 8 vCPUs (AMD EPYC).", "r²SCAN single point, with a search for lower electronic states, in the DFT code (96 atoms): 359 s on 8 vCPUs (AMD EPYC).", "r²SCAN single point, with a search for lower electronic states, in the DFT code (96 atoms): 420 s on 16 vCPUs (Intel Xeon).", "PBEsol stresses of the perfect crystal, for its lattice, in the DFT code (6 atoms): 51 s on 16 vCPUs (AMD EPYC).", "PBEsol single point, with a search for lower electronic states, in the DFT code, 2 runs (96 atoms): 186 to 227 s each on 8 vCPUs (Intel Xeon).", "RPBE stresses of the perfect crystal, for its lattice, in the DFT code (6 atoms): 49 s on 16 vCPUs (AMD EPYC).", "RPBE single point, with a search for lower electronic states, in the DFT code, 2 runs (96 atoms): 235 to 362 s each on 8 vCPUs (AMD EPYC, Intel Xeon).", "r²SCAN relaxation, 13 runs (198 atoms): 16 to 115 s each on one H100.", "r²SCAN relaxation, 4 runs (198 atoms): 628 to 1,375 s each on 16 vCPUs (AMD EPYC 9755, Intel Xeon, Intel Xeon 6975P-C).", "r²SCAN single point, with a search for lower electronic states, in the DFT code, 10 runs (198 atoms): 47 to 444 s each on one H100.", "r²SCAN relaxation, in which at least one calculation stopped for want of memory, 4 runs: 764 to 1,969 s each on 16 vCPUs (AMD EPYC, Intel Xeon).", "r²SCAN relaxation, 3 runs (198 atoms): 459 to 648 s each on 32 vCPUs (AMD EPYC, Intel Xeon).", "PBEsol single point, with a search for lower electronic states, in the DFT code, 5 runs (198 atoms): 34 to 80 s each on one H100.", "RPBE single point, with a search for lower electronic states, in the DFT code, 5 runs (198 atoms): 32 to 237 s each on one H100."]}